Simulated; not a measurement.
{"material": "Hf on diamond(110)", "family": "contacts to diamond", "design": {"semiconductor": "diamond", "face": "(110)", "contact": "Hf", "termination": null}, "name": "Hf on diamond(110)", "semiconductor": "diamond", "semiconductor_face": "(110)", "contact": "Hf", "contact_structure": "hcp", "contact_space_group": "P6_3/mmc", "spin": "none, so any magnetic order is left out", "terminating_element": null, "segregated_element": null, "method": "Periodic cells of alternating semiconductor and contact, each with two interfaces and its own orientation of the contact, which takes the strain. The learned potential PET-MAD chose each cell's endings and arrangement. Our DFT code then relaxed all but the semiconductor's middle in r²SCAN (PAW, 480 eV). A barrier joins r²SCAN's Fermi level to the bulk's HSE06 band edges through the electrostatic potential in that middle, with spin–orbit coupling in the valence edge. It and the interface energy are means of the cell's two interfaces. The interface energy is against the bulk semiconductor and the strained contact, whose strain energy is the learned potential's, at the chemical potentials given, which are in the middle of any range that is left free, and against the pure element for any added atoms. That with no reservoir has each cell at the potentials that favour it least, of those that the two crystals allow. A relaxation has settled once its forces are under 0.12 eV/Å and the next step promises under 0.03 eV, or once they are under 0.35 eV/Å and two steps have gained under 0.03 eV.", "check_against_measurements": {"summary": "This method failed its comparison with measurements on such contacts. Against published hole barriers of 38 contacts on bare or terminated diamond, it was 0.62 eV off (root mean square), and 0.31 eV too high on average. The difference between two contacts or terminations was 0.66 eV off, which ties with the 0.67 eV of predicting none. Compounds and interface energies are unchecked. That comparison came before terminated faces were made to keep their order, and a rerun of most of those cases was no better. The calculated gap is 5.30 eV, against a measured 5.47 (as quoted by Baumann and Nemanich, Journal of Applied Physics 83, 2072, 1998). So these values are this method's, and aren't known to be a real contact's.", "properties": {}}, "notes": ["every interface is clean and at 0 K; the search lets the outer 3 to 4 Å of each crystal mix, which for a reactive metal can take up most or all of the contact, as that may be only 11 Å thick", "the search is short and can miss the lowest arrangement, and the barriers have no image lowering or band bending", "the k-mesh is shifted to leave out the zone's centre, so states at a band's very edge aren't sampled; a negative barrier means that the Fermi level lies in the band, and its size is rough", "VASP supplied the band edges' small steps from the k-mesh to the true extrema, and the spin–orbit shift"], "caution": "Some of these results are doubtful; see the notes after them.", "electron_barrier_eV": 4.19, "hole_barrier_eV": 1.11, "hse06_band_gap_eV": 5.3, "interface_energy_J_per_m2": 2.01, "interface_energy_with_no_reservoir_J_per_m2": 2.01, "values_are": "means over the cells", "cells_without_a_result": 0, "barrier_standard_error_eV": 0.14, "barrier_standard_error_is": "from the 0.14 eV by which such a contact's cells usually scatter", "chemical_potentials_against_the_elements_eV": {"C": 0.0, "Hf": 0.0}, "cells": [{"contact_face": "(10-11)", "contact_strains_percent": [3.9, -6.2], "area_angstrom2": 35.9, "formula": "C129Hf24", "electron_barrier_eV": 4.19, "hole_barrier_eV": 1.11, "interface_energy_J_per_m2": 2.01, "k_mesh": [6, 6, 1], "largest_force_eV_per_angstrom": 0.254, "relaxation_settled": true, "thickest_mixed_layer_angstrom": 1.6, "contact_atoms": 24, "contact_atoms_over_3.6_angstrom_from_the_semiconductors": 13, "structure_from_the_learned_potential": {"lattice_angstrom": [[5.035, 3.561, 0.0], [-5.035, 3.561, 0.0], [1.819, -2.13, 35.16]], "species": ["Hf", "Hf", "Hf", "Hf", "Hf", "Hf", "Hf", "Hf", "C", "C", "C", "C", "C", "C", "C", "C", "C", "C", "C", "C", "C", "C", "C", "C", "C", "C", "C", "C", "C", "C", "C", "C", "C", "C", "C", "C", "C", "C", "C", "C", "C", "C", "C", "C", "C", "C", "C", "C", "C", "C", "C", "C", "C", "C", "C", "C", "C", "C", "C", "C", "C", "C", "C", "C", "C", "C", "C", "C", "C", "C", "C", "C", "C", "C", "C", "C", "C", "C", "C", "C", "C", "C", "C", "C", "C", "C", "C", "C", "C", "C", "C", "C", "C", "C", "C", "C", "C", "C", "C", "C", "C", "C", "C", "C", "C", "C", "C", "C", "C", "C", "C", "C", "C", "C", "C", "C", "C", "C", "C", "C", "C", "C", "C", "C", "C", "C", "C", "C", "C", "C", "C", "C", "C", "C", "C", "C", "Hf", "Hf", "Hf", "Hf", "C", "Hf", "Hf", "Hf", "Hf", "Hf", "Hf", "Hf", "Hf", "Hf", "Hf", "Hf", "Hf"], "cartesian_positions_angstrom": [[3.772, 4.016, -13.977], [1.327, 5.845, -13.782], [-0.791, 3.623, -13.809], [1.653, 1.797, -13.683], [-1.169, 5.759, -11.445], [-1.265, 2.185, -11.394], [1.293, 3.667, -11.234], [-3.751, 3.785, -11.126], [1.252, 5.352, -9.452], [1.252, 1.813, -9.43], [2.524, 2.641, -9.44], [-0.01, 6.196, -9.428], [-2.518, 2.637, -9.422], [-0.007, 2.642, -9.42], [-1.267, 5.364, -9.358], [-1.261, 1.81, -9.334], [1.258, 4.436, -8.197], [-0.004, 3.571, -8.188], [2.52, 3.573, -8.188], [-3.781, 4.438, -8.188], [-2.521, 3.572, -8.181], [-0.004, 0.007, -8.185], [-1.262, 4.44, -8.18], [3.776, 4.438, -8.169], [2.522, 2.665, -6.928], [0.007, 6.227, -6.926], [-2.518, 2.669, -6.92], [0.002, 2.67, -6.921], [1.263, 5.336, -6.928], [-1.252, 5.336, -6.913], [1.26, 1.78, -6.927], [-1.257, 1.778, -6.907], [0.008, 7.114, -5.664], [2.525, 3.555, -5.665], [0.009, 3.562, -5.661], [1.272, 4.448, -5.663], [-1.258, 4.448, -5.658], [-2.52, 3.559, -5.658], [-3.775, 4.451, -5.663], [3.785, 4.446, -5.661], [1.262, 5.341, -4.407], [0.003, 6.231, -4.401], [1.264, 1.78, -4.407], [2.518, 2.672, -4.404], [0.003, 2.669, -4.403], [-1.259, 5.341, -4.401], [-1.255, 1.773, -4.402], [-2.513, 2.667, -4.403], [-2.518, 3.561, -3.147], [1.259, 4.451, -3.147], [0.0, 0.0, -3.147], [-1.259, 4.451, -3.147], [0.0, 3.561, -3.147], [-1.259, 0.89, -3.147], [2.518, 3.561, -3.147], [1.259, 0.89, -3.147], [-1.259, 5.341, -1.888], [-2.518, 2.67, -1.888], [1.259, 1.78, -1.888], [0.0, 6.231, -1.888], [1.259, 5.341, -1.888], [0.0, 2.67, -1.888], [-1.259, 1.78, -1.888], [2.518, 2.67, -1.888], [0.0, 0.0, -0.629], [-1.259, 4.451, -0.629], [2.518, 3.561, -0.629], [1.259, 0.89, -0.629], [-2.518, 3.561, -0.629], [1.259, 4.451, -0.629], [0.0, 3.561, -0.629], [-1.259, 0.89, -0.629], [1.259, 1.78, 0.629], [0.0, 6.231, 0.629], [-1.259, 1.78, 0.629], [2.518, 2.67, 0.629], [-1.259, 5.341, 0.629], [-2.518, 2.67, 0.629], [1.259, 5.341, 0.629], [0.0, 2.67, 0.629], [2.518, 3.561, 1.888], [1.259, 0.89, 1.888], [0.0, 3.561, 1.888], [-1.259, 0.89, 1.888], [0.0, 0.0, 1.888], [-1.259, 4.451, 1.888], [-2.518, 3.561, 1.888], [1.259, 4.451, 1.888], [-1.259, 1.78, 3.147], [2.518, 2.67, 3.147], [1.259, 5.341, 3.147], [0.0, 2.67, 3.147], [1.259, 1.78, 3.147], [0.0, 6.231, 3.147], [-1.259, 5.341, 3.147], [-2.518, 2.67, 3.147], [2.516, 3.559, 4.403], [-0.001, -0.004, 4.407], [1.258, 4.452, 4.404], [-3.778, 4.45, 4.403], [-2.519, 3.557, 4.406], [3.777, 4.451, 4.402], [0.0, 3.56, 4.401], [-1.259, 4.45, 4.406], [2.511, 2.674, 5.66], [1.255, 5.335, 5.667], [1.255, 1.777, 5.663], [-2.522, 2.668, 5.662], [-0.007, 6.225, 5.664], [-1.26, 1.779, 5.664], [-1.27, 5.337, 5.668], [-0.001, 2.672, 5.661], [2.515, 3.553, 6.918], [-2.526, 3.554, 6.922], [1.253, 0.892, 6.926], [-0.001, 3.558, 6.926], [1.258, 4.444, 6.921], [-1.266, 0.888, 6.924], [5.03, 3.561, 6.925], [-1.262, 4.442, 6.927], [2.52, 2.644, 8.177], [-0.007, 2.655, 8.186], [-2.526, 2.654, 8.19], [1.255, 1.789, 8.193], [-1.269, 1.789, 8.19], [1.259, 5.341, 8.184], [-1.261, 5.339, 8.192], [-0.002, 6.217, 8.19], [2.523, 3.567, 9.353], [-2.53, 3.581, 9.382], [1.275, 4.397, 9.426], [1.246, 0.871, 9.443], [0.0, 3.563, 9.437], [3.759, 4.429, 9.444], [-1.273, 4.405, 9.454], [-0.012, 0.036, 9.447], [0.024, 5.523, 11.048], [-0.138, 2.063, 11.228], [2.512, 3.956, 11.434], [-2.632, 4.118, 11.472], [-1.533, 5.778, 12.546], [-0.54, 4.175, 13.749], [4.773, 3.695, 13.713], [1.832, 2.346, 13.957], [2.339, 5.55, 14.003], [-0.279, 2.23, 16.261], [-2.746, 4.06, 16.32], [2.736, 3.523, 16.54], [0.248, 5.329, 16.46], [-2.403, 2.092, 18.758], [0.132, 0.339, 18.723], [0.617, 3.357, 18.95], [-1.882, 5.161, 19.014]]}, "structure_relaxed_in_r2scan": {"lattice_angstrom": [[5.035, 3.561, 0.0], [-5.035, 3.561, 0.0], [2.179, -2.055, 35.056]], "species": ["Hf", "Hf", "Hf", "Hf", "Hf", "Hf", "Hf", "Hf", "C", "C", "C", "C", "C", "C", "C", "C", "C", "C", "C", "C", "C", "C", "C", "C", "C", "C", "C", "C", "C", "C", "C", "C", "C", "C", "C", "C", "C", "C", "C", "C", "C", "C", "C", "C", "C", "C", "C", "C", "C", "C", "C", "C", "C", "C", "C", "C", "C", "C", "C", "C", "C", "C", "C", "C", "C", "C", "C", "C", "C", "C", "C", "C", "C", "C", "C", "C", "C", "C", "C", "C", "C", "C", "C", "C", "C", "C", "C", "C", "C", "C", "C", "C", "C", "C", "C", "C", "C", "C", "C", "C", "C", "C", "C", "C", "C", "C", "C", "C", "C", "C", "C", "C", "C", "C", "C", "C", "C", "C", "C", "C", "C", "C", "C", "C", "C", "C", "C", "C", "C", "C", "C", "C", "C", "C", "C", "C", "Hf", "Hf", "Hf", "Hf", "C", "Hf", "Hf", "Hf", "Hf", "Hf", "Hf", "Hf", "Hf", "Hf", "Hf", "Hf", "Hf"], "cartesian_positions_angstrom": [[3.361, 3.983, -13.995], [0.94, 5.774, -13.926], [-1.143, 3.479, -13.614], [1.333, 1.684, -13.664], [-1.15, 5.718, -11.524], [-1.108, 1.801, -11.305], [1.228, 3.636, -11.252], [-3.511, 3.625, -11.086], [1.252, 5.34, -9.478], [1.249, 1.825, -9.474], [2.512, 2.668, -9.427], [-0.006, 6.212, -9.428], [-2.485, 2.601, -9.41], [-0.003, 2.657, -9.384], [-1.282, 5.364, -9.413], [-1.24, 1.805, -9.266], [1.258, 4.448, -8.188], [-0.0, 3.588, -8.187], [2.514, 3.575, -8.193], [-3.771, 4.429, -8.199], [-2.505, 3.564, -8.191], [0.007, -0.0, -8.189], [-1.26, 4.455, -8.196], [3.786, 4.425, -8.143], [2.511, 2.666, -6.931], [0.002, 6.227, -6.92], [-2.513, 2.669, -6.916], [0.0, 2.673, -6.921], [1.26, 5.348, -6.928], [-1.262, 5.343, -6.923], [1.255, 1.783, -6.939], [-1.255, 1.776, -6.897], [-0.0, 7.119, -5.66], [2.515, 3.552, -5.665], [0.003, 3.559, -5.664], [1.262, 4.446, -5.668], [-1.258, 4.447, -5.666], [-2.519, 3.562, -5.659], [-3.779, 4.449, -5.67], [3.772, 4.445, -5.654], [1.258, 5.337, -4.409], [0.001, 6.227, -4.403], [1.26, 1.779, -4.41], [2.519, 2.667, -4.404], [0.002, 2.67, -4.404], [-1.259, 5.338, -4.409], [-1.257, 1.777, -4.405], [-2.518, 2.666, -4.403], [-2.518, 3.561, -3.147], [1.259, 4.451, -3.147], [0.0, 0.0, -3.147], [-1.259, 4.451, -3.147], [0.0, 3.561, -3.147], [-1.259, 0.89, -3.147], [2.518, 3.561, -3.147], [1.259, 0.89, -3.147], [-1.259, 5.341, -1.888], [-2.518, 2.67, -1.888], [1.259, 1.78, -1.888], [0.0, 6.231, -1.888], [1.259, 5.341, -1.888], [0.0, 2.67, -1.888], [-1.259, 1.78, -1.888], [2.518, 2.67, -1.888], [0.0, 0.0, -0.629], [-1.259, 4.451, -0.629], [2.518, 3.561, -0.629], [1.259, 0.89, -0.629], [-2.518, 3.561, -0.629], [1.259, 4.451, -0.629], [0.0, 3.561, -0.629], [-1.259, 0.89, -0.629], [1.259, 1.78, 0.629], [0.0, 6.231, 0.629], [-1.259, 1.78, 0.629], [2.518, 2.67, 0.629], [-1.259, 5.341, 0.629], [-2.518, 2.67, 0.629], [1.259, 5.341, 0.629], [0.0, 2.67, 0.629], [2.518, 3.561, 1.888], [1.259, 0.89, 1.888], [0.0, 3.561, 1.888], [-1.259, 0.89, 1.888], [0.0, 0.0, 1.888], [-1.259, 4.451, 1.888], [-2.518, 3.561, 1.888], [1.259, 4.451, 1.888], [-1.259, 1.78, 3.147], [2.518, 2.67, 3.147], [1.259, 5.341, 3.147], [0.0, 2.67, 3.147], [1.259, 1.78, 3.147], [0.0, 6.231, 3.147], [-1.259, 5.341, 3.147], [-2.518, 2.67, 3.147], [2.518, 3.56, 4.403], [0.003, 0.006, 4.405], [1.259, 4.451, 4.406], [-3.773, 4.453, 4.407], [-2.516, 3.561, 4.405], [3.776, 4.451, 4.406], [-0.0, 3.562, 4.405], [-1.258, 4.452, 4.407], [2.526, 2.67, 5.659], [1.266, 5.344, 5.664], [1.263, 1.785, 5.664], [-2.512, 2.674, 5.665], [0.01, 6.236, 5.668], [-1.255, 1.781, 5.665], [-1.248, 5.346, 5.665], [0.002, 2.67, 5.662], [2.524, 3.563, 6.909], [-2.513, 3.567, 6.922], [1.262, 0.893, 6.924], [0.01, 3.565, 6.923], [1.266, 4.453, 6.92], [-1.259, 0.894, 6.926], [5.038, 3.572, 6.937], [-1.247, 4.449, 6.92], [2.532, 2.658, 8.167], [0.006, 2.667, 8.174], [-2.521, 2.667, 8.188], [1.267, 1.802, 8.187], [-1.26, 1.801, 8.187], [1.27, 5.347, 8.196], [-1.252, 5.348, 8.188], [0.008, 6.22, 8.197], [2.54, 3.57, 9.343], [-2.517, 3.572, 9.39], [1.29, 4.395, 9.412], [1.256, 0.9, 9.407], [0.009, 3.552, 9.442], [3.77, 4.448, 9.42], [-1.276, 4.392, 9.406], [0.008, 0.08, 9.476], [-0.062, 5.435, 10.933], [-0.221, 2.013, 11.195], [2.446, 3.833, 11.445], [-2.74, 4.014, 11.483], [-1.568, 5.672, 12.509], [-0.613, 4.065, 13.69], [4.694, 3.547, 13.746], [1.771, 2.227, 13.901], [2.25, 5.361, 14.034], [-0.365, 2.137, 16.183], [-2.856, 3.958, 16.208], [2.595, 3.39, 16.561], [0.081, 5.195, 16.47], [-2.452, 2.051, 18.617], [0.099, 0.312, 18.632], [0.546, 3.311, 18.994], [-1.947, 5.074, 18.971]]}}], "notes_on_the_results": {"notes": ["in its cell the two crystals have mixed, so the interface isn't abrupt: the barrier there is that of the mixed layer found, and not of the contact's own crystal and face, and the interface energy includes the heat of that reaction, as far as this thin cell and short search let it go"]}, "run_times": ["structure search with the learned potential PET-MAD (153 atoms): 737 s on 16 vCPUs (AMD EPYC).", "r²SCAN relaxation in our DFT code (153 atoms): 260 s on 16 vCPUs (AMD EPYC).", "r²SCAN single point in our DFT code (153 atoms): 1,093 s on 16 vCPUs (Intel Xeon)."]}